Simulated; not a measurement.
{"formula": "CaRh2IrC", "space_group": "P4/mmm", "property": "plasma frequency and Fermi velocity", "method": {"name": "r²SCAN", "program": "The DFT code and BoltzTraP2 26.3.1", "known_error": "In our tests on 28 metals, its plasma frequencies missed the measured ones by 13% in the median and were mostly too high, most of all in the magnets Fe and FeSn, at 1.7 and 2.6 times the measured."}, "notes": ["BoltzTraP2 interpolated the bands from 648 irreducible k-points. The sums over the Fermi surface are at 300 K, without spin–orbit coupling. The plasma frequency is Drude's, unscreened. All electrons are taken to have one mean free path λ, which isn't calculated. Correlations that make electrons heavier are left out.", "These are the figures of the magnetic order that is given, and can change much with that order."], "caution": "The crystal's structure or ground state is in some doubt; see the notes after the results.", "structure": {"cell": {"a": 4.185, "c": 4.061}, "sites": [["Ca", "1a", 0, 0, 0], ["Rh", "2e", 0, 0.5, 0.5], ["Ir", "1c", 0.5, 0.5, 0], ["C", "1d", 0.5, 0.5, 0.5]], "relaxed_in": "r²SCAN", "starting_structure": "a calculated one from the Alexandria database"}, "values": {"plasma_frequency_eV": 4.28, "rms_fermi_velocity_1e5_m_per_s": 3.79, "resistivity_times_mean_free_path_1e-16_ohm_m2": 11.2, "lowest_plasma_frequency_eV": 4.12, "highest_plasma_frequency_eV": 4.35, "resistivity_times_mean_free_path_along_best_axis_1e-16_ohm_m2": 11.2, "resistivity_times_mean_free_path_along_worst_axis_1e-16_ohm_m2": 11.3, "spin_polarisation_of_current_percent": -9}, "ground_state": {"method": "r²SCAN", "program": "dft", "energy_above_hull_meV_per_atom": 84, "magnetic_order": "ferromagnetic", "kind_of_order_is_decided_in_this_method": false}, "notes_on_the_results": {"notes": ["The plasma frequency is 4.35 eV in the ab plane and 4.12 along c, with a root mean square of 4.28.", "The resistivity times λ is 11.2 × 10⁻¹⁶ Ω m² in the ab plane and 11.3 along c, with a harmonic mean of 11.2.", "The mean plasma frequency is 2.88 eV for the majority spin and 3.16 eV for the minority spin, which add in squares. In these sums the two spins have 0.35 and 0.34 states per eV and atom, with root-mean-square velocities of 3.59 and 3.99 × 10⁵ m/s. With one relaxation time, the current's spin polarisation is 9%, in favour of the minority spin.", "The remaining notes are on the crystal's structure and ground state.", "The magnetic order is undecided, since the lowest states are too close to rank with confidence. DFT often gives a metal weak moments that the real one lacks, so this one's may not be real."]}, "run_times": {"this_property": ["r²SCAN single point with band energies (5 atoms, 1,152 k-points, bands at 112 k-points, spin-polarised): 16 s on 4 vCPUs (AMD EPYC).", "r²SCAN single point with band energies, 4 runs (5 atoms, 1,152 k-points, spin-polarised): from 13 s (bands at 648 k-points) to 19 s (bands at 252 k-points) on 16 vCPUs (Intel Xeon), summing to 65 s.", "BoltzTraP2, band interpolation and Boltzmann transport, 3 runs (5 atoms, 10 bands): from 9 s (112 irreducible k-points) to 13 s (648 irreducible k-points) on 4 vCPUs (AMD EPYC), summing to 32 s.", "Together these used 21 vCPU-minutes."]}}